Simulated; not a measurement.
{"formula": "HgCdSeS", "space_group": "R3m", "property": "a calculation that gave no result", "of": {"calculation": "a switching path"}, "method": {"name": "a switching path, for the crystal as relaxed in r²SCAN+rVV10", "program": "The DFT code for the ground state"}, "notes": ["The remaining notes are on the crystal's structure and ground state.", "The ground state's two gaps alone don't show whether spin–orbit coupling has inverted the bands."], "caution": "The crystal's structure or ground state is in some doubt; see the notes after the results.", "structure": {"cell": {"a": 4.239, "c": 20.782}, "sites": [["Hg", "3a", 0, 0, 0], ["Cd", "3a", 0, 0, 0.4917], ["Se", "3a", 0, 0, 0.6192], ["S", "3a", 0, 0, 0.1227]], "relaxed_in": "r²SCAN+rVV10", "starting_structure": "a calculated one from the Alexandria database"}, "ground_state": {"method": "r²SCAN+rVV10", "program": "dft", "energy_above_hull_meV_per_atom": 37, "magnetic_order": "none"}, "notes_on_the_results": {"notes": ["The polarisation would be the change from a reference, a non-polar structure halfway to the reversed crystal, and each one that DFT was given couldn't be relaxed, or changed too far as it relaxed. The search found only far references, which take a large shear, or a shift of over 1.2 Å for some atom or 0.56 Å as a root mean square. A real crystal may well not switch by so long a route.", "The remaining notes are on the crystal's structure and ground state.", "In r²SCAN+rVV10, a gap as narrow as this crystal's is often half the real one, or less."]}, "run_times": {"this_calculation": ["r²SCAN+rVV10 relaxation (4 atoms, 192 k-points, 12 steps): 30 s on 4 vCPUs (AMD EPYC).", "r²SCAN+rVV10 relaxation, 2 runs (4 atoms): 10 s (2,304 k-points, 5 steps) and 15 s (500 k-points, 6 steps) on 16 vCPUs (AMD EPYC).", "Together these used 8.7 vCPU-minutes."]}}